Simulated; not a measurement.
{"formula": "Mg6Ga5Ge", "space_group": "Cmmm", "property": "electric field gradients and quadrupole couplings", "method": {"name": "r²SCAN", "program": "dft", "known_error": "In our tests on 74 crystals, 83 quadrupole couplings of various elements lay typically 10% from the measured ones, and within 25% four times in five, though small ones can be far off."}, "notes": ["The gradients are for atoms at rest. Vzz is the tensor's principal value of largest size. A coupling is the size of eQVzz/h, for the isotope's tabulated quadrupole moment Q (Stone, IAEA, INDC(NDS)-0833, 2021). A site's number counts its element's sites in the structure's order."], "caution": "Some of these results are doubtful; see the notes after them.", "values": {"sites": {"Mg1": {"Vzz_1e21_V_per_m2": -0.06, "asymmetry": 0.59, "isotope": "25Mg", "quadrupole_coupling_size_MHz": 0.292, "highest_NQR_line_MHz": 0.083}, "Mg2": {"Vzz_1e21_V_per_m2": 0.21, "asymmetry": 0.36, "isotope": "25Mg", "quadrupole_coupling_size_MHz": 1.0, "highest_NQR_line_MHz": 0.293}, "Ga1": {"Vzz_1e21_V_per_m2": -4.03, "asymmetry": 0.14, "Vzz_axis": "along c", "isotope": "69Ga", "quadrupole_coupling_size_MHz": 16.7, "highest_NQR_line_MHz": 8.36}, "Ga2": {"Vzz_1e21_V_per_m2": -3.23, "asymmetry": 0.16, "Vzz_axis": "along c", "isotope": "69Ga", "quadrupole_coupling_size_MHz": 13.4, "highest_NQR_line_MHz": 6.7}, "Ga3": {"Vzz_1e21_V_per_m2": -3.64, "asymmetry": 0.01, "Vzz_axis": "along c", "isotope": "69Ga", "quadrupole_coupling_size_MHz": 15.1, "highest_NQR_line_MHz": 7.53}, "Ge": {"Vzz_1e21_V_per_m2": -6.58, "asymmetry": 0.3, "isotope": "73Ge", "quadrupole_coupling_size_MHz": 31.2, "highest_NQR_line_MHz": 5.16}}}, "structure": {"cell": {"a": 4.291, "b": 12.896, "c": 8.02}, "sites": [["Mg", "4k", 0, 0, 0.2567], ["Mg", "8n", 0, 0.3338, 0.2473], ["Ga", "2b", 0.5, 0, 0], ["Ga", "4i", 0, 0.1632, 0], ["Ga", "4j", 0, 0.1725, 0.5], ["Ge", "2c", 0.5, 0, 0.5]], "relaxed_in": "r²SCAN", "starting_structure": "a calculated one from the Alexandria database"}, "ground_state": {"method": "r²SCAN", "program": "dft", "energy_above_hull_meV_per_atom": 97, "magnetic_order": "none"}, "notes_on_the_results": {"notes": ["At Ga1, a coarser mesh of k-points changes the gradient by 7%.", "At Ga2, a coarser mesh of k-points changes the gradient by 6%.", "By Löwdin's projections, Ga1's p orbital along the axis of Vzz holds 1.16 electrons, and the two across it 0.84 each on average; Ga2's p orbital along the axis of Vzz holds 1.12 electrons, and the two across it 0.85 each on average; Ga3's p orbital along the axis of Vzz holds 1.13 electrons, and the two across it 0.83 each on average. These counts move charge from anions to cations, so they compare only between sites with like neighbours, and to about 0.03 electron. In our tests such counts followed large changes of a gradient, but not always those of about 10%.", "At Mg1, Mg2 and Ge, a coarser mesh of k-points may change the gradient by up to a quarter, or by 0.04 × 10²¹ V/m² where it is small."]}, "run_times": {"this_property": ["r²SCAN single point with electric field gradients (12 atoms, 864 k-points): 17 s on 16 vCPUs (AMD EPYC).", "r²SCAN single point with electric field gradients (12 atoms, 384 k-points): 29 s on 4 vCPUs (AMD EPYC).", "r²SCAN single point (12 atoms, 384 k-points): 37 s on 4 vCPUs (AMD EPYC).", "Together these used 8.9 vCPU-minutes."]}}